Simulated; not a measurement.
{"formula": "Tl2O", "space_group": "R-3m", "property": "relaxed structure and ground state", "method": {"name": "r²SCAN+D3", "program": "dft", "in_general": "The crystal is relaxed with density functional theory in a plane-wave PAW code, using r²SCAN+D3, with spin. That is r²SCAN, a meta-GGA functional, with the D3(BJ) correction for dispersion forces. DFT starts from a learned potential's guess (PET-MAD or PET-OMat) where that lies near the starting structure, and from the starting structure too where the guess goes far. A few collinear magnetic orders are tried wherever a moment survives, and the relaxation keeps the starting symmetry unless such an order lowers it. All this is at 0 K, for perfectly ordered crystals, without zero-point energy, spin–orbit coupling or a Hubbard U. D3 adds an attraction between pairs of atoms, whose strength goes by their elements and their numbers of neighbours. It is used with Becke–Johnson damping and without its three-body term. D4 has one, but its pair terms differ too, since they depend on charges and have other fitted numbers. In the binding between layers, chains or molecules, that difference outweighed the triples in about half of 38 crystals that we compared. For some elements the pairs' strength can change abruptly with the number of neighbours, which put steps of up to 75 meV per atom in the energies of their measured crystals as we scaled the cells. Such steps turned up with Cr, Mn, Fe, Co, Ni, Ge, Mo, Tc, Ru, Pd, In, Sn, W, Re, Tl and Pb, though seldom with some of them.", "caveats": ["Spin–orbit coupling, which is left out, may narrow or close this gap. In our tests on 202 insulators with thallium, pooled over methods from PBE and r²SCAN to hybrids and G₀W₀, it took 0.15 eV off the gap in the median, and up to 1.0."]}, "notes": ["The dispersion term of r²SCAN+D3 can change abruptly with an atom's number of neighbours. As we scaled measured crystals' cells, this put steps of up to 6 meV per atom in the energies of some with Tl. We didn't check this crystal or its elements' references for such a step. One could make its cell and energy wrong."], "structure": {"cell": {"a": 3.517, "c": 38.538}, "sites": [["Tl", "6c", 0, 0, 0.1223], ["Tl", "6c", 0, 0, 0.2894], ["O", "6c", 0, 0, 0.4165]], "relaxed_in": "r²SCAN+D3", "starting_structure": "a measured one from the Crystallography Open Database", "before_relaxation": {"space_group": "R-3m", "cell": {"a": 3.516, "c": 37.84}, "sites": [["Tl", "6c", 0, 0, 0.123], ["Tl", "6c", 0, 0, 0.29], ["O", "6c", 0, 0, 0.417]]}}, "values": {"volume_Å3_per_atom": 22.93, "density_g_per_cm3": 10.25, "formation_energy_eV_per_atom": -0.672, "band_gap_eV": 0.86, "least_direct_gap_eV": 0.97, "magnetic_order": "none"}, "measured": ["Measured at an unlisted temperature: a = 3.516 Å and c = 37.840 Å (Sabrowsky, Zeitschrift für anorganische und allgemeine Chemie 381, 266, 1971; COD 1528007). The relaxed volume is 1.9% larger. In the measured cell, the relaxed fractional coordinates put every atom within 0.03 Å of its measured place."], "notes_on_the_results": {"notes": ["Relaxed Tl₂O: space group R-3m, 6 atoms in the primitive cell, 22.93 Å³ per atom, 10.25 g/cm³", "Neighbours: Tl1 has 3 O at 2.53 Å [TlO₃ trigonal pyramid]. Tl2 has 3 O at 2.53 Å [TlO₃ trigonal pyramid]. O has 6 Tl at 2.53 Å [OTl₆ octahedron]. The shortest Tl–Tl distance is 3.52 Å.", "The strongest bonds, judged by their lengths, form layers, and the shortest contact between those is Tl–Tl at 3.95 Å.", "Formation energy: −0.672 eV per atom, from hcp Tl (space group P6_3/mmc) and O₂ molecules.", "Magnetism: no moments survive from a start with parallel spins.", "Band gap (r²SCAN+D3): 0.86 eV, indirect, from a point near k = (0, 0.44, 1) to the zone-boundary point k = (0.5, 0, 0.5). At their nearest, the two edges' k-points lie 0.28 Å⁻¹ apart. The least direct gap is 0.97 eV, at Γ. Spin–orbit coupling, which is left out, may narrow or close this gap. In our tests on 202 insulators with thallium, pooled over methods from PBE and r²SCAN to hybrids and G₀W₀, it took 0.15 eV off the gap in the median, and up to 1.0. Here k is in the reciprocal axes of the conventional cell."]}, "run_times": {"this_calculation": ["r²SCAN+D3 single point (6 atoms, 100 k-points, spin-polarised): 7 s on 4 vCPUs (AMD EPYC).", "r²SCAN+D3 relaxation, 2 runs (6 atoms): 15 s (289 k-points, 4 steps) and 22 s (128 k-points, 7 steps) on 4 vCPUs (AMD EPYC).", "r²SCAN+D3 single point with band energies, 5 runs (6 atoms, 196 k-points): from 7 s (bands at 11 k-points) to 13 s (bands at 112 k-points) on 4 vCPUs (AMD EPYC), summing to 49 s.", "s-dftd3, D3 dispersion energies at several volumes (6 atoms): 1 s on 4 vCPUs (AMD EPYC).", "Together these used 6.3 vCPU-minutes."]}}